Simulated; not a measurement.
{"formula": "LuCm(PO4)2", "space_group": "I-4m2", "property": "relaxed structure and formation energy", "method": {"name": "r²SCAN", "program": "dft", "known_error": "On compounds of Pa to Cm in our tests, with or without rVV10, it missed over 50 measured formation enthalpies by 0.07 to 0.08 eV per atom and 147 volumes by 2.2% on average."}, "notes": ["DFT took every step of the relaxation. No distortion of lower symmetry was looked for, except any that an order of spins or orbitals brings, so the crystal may be unstable against one.", "The values with spin–orbit coupling rest on a further run, with no atom moved and the spins started along c. All the others leave it out. With Pa to Cm we haven't tested the coupling's effect on the formation energy against measurement, and it can differ much between functionals and between programs.", "The hull is built from a list of measured and predicted phases of these elements, in the same method. Most of those were relaxed by a learned potential and then loosely by DFT, which in a few left the potential's cell as it was.", "In our tests the cohesive energies of Th to Cm missed by up to 1 eV per atom.", "The density takes Cm's mass number as 247.", "A label such as P1 counts that element's sites, in the structure's order.", "Our list of phases has no other structure of this formula, so none was compared.", "Nearly all the compounds of Cm from which the hull is built are copies of like elements' compounds, so a missing competing phase is likelier than usual.", "Curium has no stable isotope, so this crystal is radioactive.", "The gap in r²SCAN is typically 20 to 30% too narrow, by our tests.", "With spin–orbit coupling a gap in r²SCAN is usually too narrow, so it needn't be nearer the real one than the gap without.", "r²SCAN can choose the wrong magnetic order, or give one to a crystal that really has none."], "caution": "Some of these results are doubtful; see the notes after them.", "values": {"formation_energy_eV_per_atom": -3.185, "energy_above_hull_meV_per_atom": 24, "cohesive_energy_eV_per_atom": 6.32, "band_gap_eV": 4.72, "gap_is_direct": false, "least_direct_gap_eV": 5.55, "density_g_per_cm3": 6.93, "volume_Å3_per_atom": 12.22, "magnetic_order": "ferromagnetic", "kind_of_order_is_decided_in_this_method": false, "net_moment_μB_per_formula_unit": 7.0, "formation_energy_with_spin_orbit_eV_per_atom": -3.176, "band_gap_with_spin_orbit_eV": 3.84, "dimensions_of_bonding": 3, "is_polar": false, "nearest_neighbours_Å": {"P–O": 1.54, "Lu–O": 2.32, "Cm–O": 2.35}, "neighbours": {"Lu": "8 O (4 at 2.32 and 4 at 2.37 Å) [distorted LuO₈ triangular dodecahedron]", "Cm": "8 O (4 at 2.35 and 4 at 2.44 Å) [distorted CmO₈ triangular dodecahedron]", "P1": "4 O at 1.54 Å", "P2": "4 O at 1.55 Å", "O1": "1 P at 1.54 Å, 1 Cm at 2.35 Å and 1 Lu at 2.37 Å", "O2": "1 P at 1.55 Å, 1 Lu at 2.32 Å and 1 Cm at 2.44 Å"}, "shortest_distances_of_other_pairs_Å": {"Lu–Cm": 3.79}, "lowest_mixture_of_other_formulas": [{"formula": "CmPO4", "space_group": "P2_1/c", "share_of_atoms": 0.5, "formation_energy_eV_per_atom": -3.157, "structure_is_by_analogy": true}, {"formula": "LuPO4", "space_group": "I4_1/amd", "share_of_atoms": 0.5, "formation_energy_eV_per_atom": -3.261, "structure_is_from": "the Materials Project"}], "energy_above_that_mixture_meV_per_atom": 24}, "structure": {"cell": {"a": 6.949, "c": 6.075}, "sites": [["Lu", "2a", 0, 0, 0], ["Cm", "2c", 0, 0.5, 0.25], ["P", "2b", 0, 0, 0.5], ["P", "2d", 0, 0.5, 0.75], ["O", "8i", 0.1706, 0, 0.6615], ["O", "8i", 0.3226, 0, 0.0963]], "relaxed_in": "r²SCAN", "before_relaxation": {"source": "a guess, made by putting other elements into another crystal's structure, with its cell estimated from like compounds, by learned potentials and a fit to DFT's volumes", "space_group": "I-4m2", "cell": {"a": 6.918, "c": 6.017}, "sites": [["Lu", "2a", 0, 0, 0], ["Cm", "2c", 0, 0.5, 0.25], ["P", "2b", 0, 0, 0.5], ["P", "2d", 0, 0.5, 0.75], ["O", "8i", 0.1724, 0, 0.6628], ["O", "8i", 0.3223, 0, 0.0933]]}}, "notes_on_the_results": {"notes": ["Another state ties with parallel spins, which are shown by convention.", "The lowest orders that were compared lie within 1 meV per magnetic atom of each other, so in this method the crystal would order only below about 10 K, if at all, unless other pairs of spins couple more strongly.", "Through its 8 O, Lu shares edges with 4 Cm and 2 P, and corners with 4 P. Through its 8 O, Cm shares edges with 4 Lu and 2 P, and corners with 4 P. Through its 4 O, P1 shares edges with 2 Lu, and corners with 4 Cm. Through its 4 O, P2 shares edges with 2 Cm, and corners with 4 Lu.", "The formation energy is relative to hcp Lu (ferromagnetic in r²SCAN, unlike the real metal; the moments lower that metal by about 25 meV per Lu atom), antiferromagnetic distorted double hcp Cm, black P (measured enthalpies usually start from red P or else from white P, which lies higher) and O₂ molecules.", "The relaxed crystal is itself among the listed phases, one built by analogy with a form of GdTbP₂O₈.", "The magnetic order is undecided, since the lowest states are too close to rank with confidence.", "The gap depends on the order: in r²SCAN and on the same k-points, another state, with opposed spins and no net moment, has a gap that is 0.10 eV wider.", "The band gap runs from the top of the valence bands at the zone-boundary point k = (0.5, 0.5, 0) in the majority spin to the bottom of the conduction bands at the zone-boundary point k = (0.5, 0, 0.5) in the other. The least direct gap within one spin lies at Γ. Here k is in the reciprocal axes of the conventional cell."]}, "run_times": {"relaxation_and_ground_state": ["r²SCAN single point, 7 runs (spin-polarised): from 33 s (12 atoms, 4×4×4 k-mesh) to 2.5 min (48 atoms, 16 k-points, light settings) on 4 vCPUs (Intel Xeon), summing to 7.9 min.", "r²SCAN single point, 2 runs (spin-polarised): 44 s (24 atoms, 128 k-points) and 69 s (48 atoms, 4×4×4 k-mesh) on 16 vCPUs.", "r²SCAN relaxation (12 atoms, 4×4×4 k-mesh, spin-polarised, 6 steps): 2.8 min on 4 vCPUs (Intel Xeon).", "r²SCAN single point with band energies, 2 runs (12 atoms, 256 k-points, spin-polarised): 26 s (bands at 46 k-points) and 35 s (bands at 60 k-points) on 16 vCPUs (Intel Xeon).", "r²SCAN single point with band energies (12 atoms, 45 k-points, bands at 15 k-points, spin-polarised): 37 s on 4 vCPUs (Intel Xeon).", "r²SCAN+SOC single point with band energies, 2 runs (12 atoms, 45 k-points): 34 s (bands at 15 k-points) and 1.8 min (with a search for the band edges over many further k-points) on 16 vCPUs (Intel Xeon).", "Together these used 2.2 vCPU-hours."]}}